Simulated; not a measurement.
{"formula": "CePu2O4", "space_group": "Fd-3m", "property": "magnetic ordering temperature, exchange couplings and magnons", "method": {"name": "r²SCAN linear response, with a classical Monte Carlo", "program": "The DFT code and UppASD 6.0.2", "known_error": "Our tests had too few crystals with such spins to give its error, but a weak ferromagnet's temperature can be over ten times too high."}, "notes": ["These values belong to the calculated collinear order, which may well not be the real one, and another order would have others.", "Because of the f moments of Ce and Pu, none of the figures below is given as a value.", "The spins are turned slightly, with all the electrons free to relax, and the energy is mapped on E = −Σ J e·e over pairs of unit vectors, so a positive J favours parallel spins.", "The response is on a k-mesh of 343 points, with 152 empty bands and a smearing of 0.1 eV.", "The response leaves out the U with which the crystal was relaxed.", "The Curie–Weiss temperature is much rougher than an ordering temperature, and can have the wrong sign where couplings compete.", "The remaining notes are on the crystal's structure and ground state.", "r²SCAN+U can choose the wrong magnetic order, or give one to a crystal that really has none."], "caution": "Some of these results are doubtful; see the notes after them.", "structure": {"origin_choice": 2, "cell": {"a": 10.03}, "sites": [["Ce", "8a", 0.125, 0.125, 0.125], ["Pu", "16d", 0.5, 0.5, 0.5], ["O", "32e", 0.2609, 0.2609, 0.2609]], "relaxed_in": "r²SCAN+U (U = 1 eV on Ce and 1 eV on Pu)", "starting_structure": "a calculated one from the Open Quantum Materials Database"}, "values": {"curie_temperature_K": null}, "ground_state": {"method": "r²SCAN+U", "program": "dft", "energy_above_hull_meV_per_atom": 145, "magnetic_order": "ferromagnetic"}, "notes_on_the_results": {"notes": ["An oxide or a halide without a gap is often a false metal, whose couplings can be far from the real crystal's.", "In this calculation it is a metal. Its spins are Ce 1.40 and Pu 5.28 μB, with what they induce around them. Spin–orbit coupling is left out, and the functional describes the f moments of Ce and Pu badly, so what follows may be far from the truth.", "The chief couplings in meV, each with the first atom's number of such neighbours: Pu–Pu +19.6 (3 at 3.55 Å), +10.3 (3 at 3.55 Å), +0.2 to +0.6 (12 at 6.14 Å), 0.0 to +0.9 (12 at 7.09 Å); Ce–Pu +2.0 to +6.2 (12 at 4.16 Å), −0.8 to +1.5 (16 at 6.51 Å); Ce–Ce +5.5 (3 at 4.34 Å), +2.8 (1 at 4.34 Å).", "All of one atom's couplings add up to: Ce +64.6, Pu +127 meV. The model fades them out between 7 and 14 Å, and each sum is of the faded ones, though the chief couplings are given whole. Pairs that the crystal's symmetry relates have different couplings in this order, which no Heisenberg model on a rigid lattice would give. One cause may be that the order strains the cell, so that the pairs' lengths differ from those listed by up to 0.02 Å. The couplings are therefore averaged for all but the magnons, and then add up to: Ce +64.6, Pu +127 meV.", "In the model this order is stable against every small turn, so no spiral, canting or other order lies lower.", "In a classical Monte Carlo (UppASD) it orders at 340 K, against 442 K in mean field. The Curie–Weiss temperature is +430 K.", "Magnons, by UppASD's linear spin-wave theory without anisotropy: their band is 126 meV wide, and the stiffness D of ħω = Dq² is 145 meV Å², the geometric mean of three principal values that run from 110 to 170. That is an exchange stiffness A of 5.5 pJ/m. The higher magnons would be broadened by the electrons' spin flips.", "The remaining notes are on the crystal's structure and ground state.", "The lowest calculated mixture of competing phases rests on the fitted energy of Pu, with which that metal's compounds can be off by 1 eV for each of its atoms. Alloys and other metal-rich compounds of Pu are left out in r²SCAN+U, and one of them might lower the mixture.", "The ground state's moments on plutonium are the spins alone, without the orbital moments that spin–orbit coupling brings. The real moments on plutonium, and their order, may be quite different, or they may vanish.", "An order of the f orbitals strains the crystal by up to 0.3% and shifts atoms by up to 0.04 Å, which is averaged out in the structure that is given.", "The crystal comes out as a metal with its U, which suits insulators: a U favours moments, and an order of charges or orbitals that would open a gap can be missed."]}, "run_times": {"this_property": ["r²SCAN single point (14 atoms, 4×4×4 k-mesh, spin-polarised, light settings): 2.3 min on 4 vCPUs (Intel Xeon).", "r²SCAN single point with exchange couplings (14 atoms, 7×7×7 k-mesh, spin-polarised): 1.7 h on 16 vCPUs (Intel Xeon).", "UppASD, classical Heisenberg Monte Carlo temperature scan with the model's ground state and spin waves (6 spins and 834 couplings per cell, supercells of some thousands of spins): 18 s on 16 vCPUs (Intel Xeon).", "Together these used 27 vCPU-hours."]}}